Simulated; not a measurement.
{"formula": "Ba2Pt8As", "space_group": "Amm2", "property": "optical response and colour of a metal", "method": {"name": "r²SCAN", "program": "dft", "known_error": "In our tests on 21 metals, its reflectance near 633 nm missed the measured one by 4 percentage points in the median, but by 19 to 28 in copper, TiN and AuAl₂, and in an earlier test by 38 in VN."}, "notes": ["The spectrum is that of independent particles, without local fields or spin–orbit coupling. The free electrons' damping isn't calculated, but taken as 0.1 eV. The transitions between bands are smeared by 0.1 eV, and their lifetimes, which would smooth peaks and dips, are left out.", "A reflectance is a flat surface's at normal incidence, and the colour is that of its mirror reflection in daylight. They and ε are means over polarisations. The film is free-standing and has that mean ε, and the sunlight is AM1.5G. The sphere is far smaller than the wavelength, and a value for a range is a mean over photon energy.", "The lowest plasmon is taken as the first energy at which ε₁ rises through zero with an ε₂ under 2, or under 5 if that zero is sharp."], "structure": {"cell": {"a": 4.268, "b": 18.279, "c": 5.591}, "sites": [["Ba", "4d", 0, 0.1224, 0], ["Pt", "2a", 0, 0, 0.4962], ["Pt", "2b", 0.5, 0, 0.151], ["Pt", "4d", 0, 0.2023, 0.4999], ["Pt", "4e", 0.5, 0.1135, 0.4978], ["Pt", "4e", 0.5, 0.2492, 0.2475], ["As", "2b", 0.5, 0, 0.7229]], "relaxed_in": "r²SCAN", "starting_structure": "a calculated one, made by putting other elements into a structure from the Materials Project or the Crystallography Open Database and relaxing it with the learned potential PET-OMat"}, "values": {"unscreened_plasma_energy_of_free_electrons_eV": 3.22, "least_unscreened_plasma_energy_over_polarisations_eV": 2.53, "polarisation_of_plasmon_and_onset": "along a", "lowest_plasmon_eV": null, "interband_onset_eV": null, "reflectance_percent": {"450 nm": 53, "550 nm": 57, "633 nm": 59, "650 nm": 59}, "permittivity_at_633_nm": {"ε1": -3.9, "ε2": 23}, "interband_ε2": {"0.5 eV": 71, "0.75 eV": 50, "1 eV": 42, "1.25 eV": 30, "1.5 eV": 28, "2 eV": 22, "3 eV": 12, "5 eV": 5.9}, "plasmonic_quality_−ε1/ε2_at_633_nm": 0.17, "colour_CIELAB": {"L*": 80, "a*": 1, "b*": 4, "C*": 4}, "sunlight_absorbed_by_an_opaque_piece_percent": 40, "daylight_through_a_10_nm_film_percent": 23, "width_of_hyperbolic_range_eV": 0.0, "absorption_of_a_small_sphere_in_water_um2_per_um3": {"400 to 700 nm": 16, "700 to 1350 nm": 4.8}, "mean_interband_ε2_from_800_to_2500_nm": 41}, "ground_state": {"method": "r²SCAN", "program": "dft", "energy_above_hull_meV_per_atom": 0, "magnetic_order": "none"}, "notes_on_the_results": {"notes": ["The free electrons' plasma energy is 3.22 eV (4.0 along a, 2.5 along b and 2.9 along c). The plasmon is given for light polarised along a, where the crystal conducts best. That polarisation's ε₁ first rises through zero at 1.43 eV, but with an ε₂ of 29 that is too damped to count as a plasmon. That polarisation has no plasmon up to 24 eV.", "For light polarised along a, the ε₂ of the transitions between bands is already over 1 at 0.3 eV, the lowest energy that is looked at, so no onset is given.", "At 633 nm, depending on the polarisation, it reflects 62% along a, 57% along b and 59% along c, a contrast of 5 points.", "The absorption of a small sphere of it in water has no strong, clear peak between 0.5 and 5 eV, but rises to 76 μm² per μm³ by 5 eV. The sphere's plasmon needs ε₁ near −3.5 and a small ε₂.", "From 5.44 eV to 5.88 eV, ε₁ is negative for one polarisation and positive for another, and that is the widest of several such stretches. But to count as hyperbolic it has to be larger in size than ε₂ in both, and no such range is 0.05 eV wide. Within that stretch it comes nearest at 5.64 eV, where ε is −0.45 + 4.2i along a, −0.06 + 5.2i along b and 0.42 + 5.5i along c."]}, "run_times": {"this_property": ["r²SCAN single point with independent-particle optics (11 atoms, 270 k-points, 135-point k-mesh for the optics, 204 bands, k·p interpolation between the k-points): 3.4 min on 4 vCPUs (AMD EPYC)."]}}